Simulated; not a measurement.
{"formula": "Sr2CdGe2OS6", "space_group": "P-42_1m", "property": "relaxed structure and ground state", "method": {"name": "revPBE+D3", "program": "dft", "in_general": "The crystal is relaxed with density functional theory in a plane-wave PAW code, using revPBE+D3, with spin. That is revPBE, a GGA functional, with the D3(BJ) correction for dispersion forces. DFT starts from a learned potential's guess (PET-MAD or PET-OMat) where that lies near the starting structure, and from the starting structure too where the guess goes far. A few collinear magnetic orders are tried wherever a moment survives, and the relaxation keeps the starting symmetry unless such an order lowers it. All this is at 0 K, for perfectly ordered crystals, without zero-point energy, spin–orbit coupling or a Hubbard U."}, "structure": {"cell": {"a": 9.587, "c": 6.167}, "sites": [["Sr", "4e", 0.1539, 0.6539, 0.4847], ["Cd", "2a", 0, 0, 0], ["Ge", "4e", 0.3738, 0.8738, 0.0973], ["O", "2c", 0, 0.5, 0.7813], ["S", "4e", 0.3638, 0.8638, 0.7475], ["S", "8f", 0.0628, 0.1813, 0.726]], "relaxed_in": "revPBE+D3", "starting_structure": "a measured one from the Crystallography Open Database", "before_relaxation": {"space_group": "P-42_1m", "cell": {"a": 9.608, "c": 6.208}, "sites": [["Sr", "4e", 0.1563, 0.6563, 0.4885], ["Cd", "2a", 0, 0, 0], ["Ge", "4e", 0.3757, 0.8757, 0.0952], ["O", "2c", 0, 0.5, 0.7896], ["S", "4e", 0.3658, 0.8658, 0.75], ["S", "8f", 0.0624, 0.1842, 0.734]]}}, "values": {"volume_Å3_per_atom": 23.62, "density_g_per_cm3": 3.76, "formation_energy_eV_per_atom": -1.281, "band_gap_eV": 2.45, "least_direct_gap_eV": 2.54, "magnetic_order": "none"}, "measured": ["The calculation began from the structure of COD 7245028 (Tian et al., RSC Advances, 2022, doi:10.1039/D2RA02605H)."], "notes_on_the_results": {"notes": ["Relaxed Sr₂CdGe₂OS₆: space group P-42_1m, 24 atoms in the primitive cell, 23.62 Å³ per atom, 3.76 g/cm³", "Neighbours: Sr has 1 O at 2.77 Å and 7 S at 3.00 to 3.27 Å. Cd has 4 S at 2.50 Å [CdS₄ tetrahedron, angles 95 to 117°]. Ge has 1 O at 1.87 Å and 3 S (1 at 2.16 and 2 at 2.23 Å) [GeOS₃ tetrahedron, angles 99 to 118°]. O has 2 Ge at 1.87 Å (133° apart) and 2 Sr at 2.77 Å. S1 has 1 Ge at 2.16 Å and 3 Sr (2 at 3.13 and 1 at 3.27 Å). S2 has 1 Ge at 2.23 Å, 1 Cd at 2.50 Å (Ge–S–Cd 108°) and 2 Sr at 3.00 and 3.02 Å. The shortest Ge–Ge distance is 3.42 Å, Sr–Ge 3.73 Å and Cd–Ge 3.83 Å.", "Formation energy: −1.281 eV per atom, from fcc Sr (space group Fm-3m), hcp Cd (space group P6_3/mmc), Ge (space group Fd-3m), O₂ molecules and orthorhombic S₈ (space group Fddd).", "Magnetism: no moments survive from a start with parallel spins.", "Band gap (revPBE+D3): 2.45 eV, indirect, from Z to Γ. The least direct gap is 2.54 eV, at Γ."]}, "run_times": {"this_calculation": ["The learned potential PET-MAD, first guess at the structure, which DFT may not use (24 atoms): 12 s on 4 vCPUs (AMD EPYC).", "revPBE+D3 single point, 2 runs (24 atoms): 21 s (72 k-points) and 71 s (16 k-points, spin-polarised) on 4 vCPUs.", "revPBE+D3 relaxation (24 atoms, 16 k-points, 6 steps): 19 s on 4 vCPUs (AMD EPYC).", "revPBE+D3 single point with band energies (24 atoms, 16 k-points, bands at 36 k-points): 12 s on 16 vCPUs (AMD EPYC).", "revPBE+D3 single point with band energies (24 atoms, 16 k-points, bands at 23 k-points): 24 s on 4 vCPUs (AMD EPYC).", "s-dftd3, D3 dispersion energies at several volumes (24 atoms): 1 s on 4 vCPUs (AMD EPYC).", "Together these used 13 vCPU-minutes."]}}